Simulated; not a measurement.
{"formula": "K3CdB5O10", "space_group": "P2_1/c", "property": "relaxed structure and ground state", "method": {"name": "r²SCAN+rVV10", "program": "dft", "in_general": "The crystal is relaxed with density functional theory in a plane-wave PAW code, using r²SCAN+rVV10, with spin. That is r²SCAN, a meta-GGA functional, with the nonlocal rVV10 term for dispersion forces. DFT starts from a learned potential's guess (PET-MAD or PET-OMat) where that lies near the starting structure, and from the starting structure too where the guess goes far. A few collinear magnetic orders are tried wherever a moment survives, and the relaxation keeps the starting symmetry unless such an order lowers it. All this is at 0 K, for perfectly ordered crystals, without zero-point energy, spin–orbit coupling or a Hubbard U."}, "values": {"volume_Å3_per_atom": 13.12, "density_g_per_cm3": 2.96, "formation_energy_eV_per_atom": -2.435, "cohesive_energy_eV_per_atom": 5.81, "band_gap_eV": 4.48, "least_direct_gap_eV": 4.52, "magnetic_order": "none"}, "structure": {"cell": {"a": 7.503, "b": 18.582, "c": 8.333, "beta": 120.9}, "sites": [["K", "4e", 0.0935, 0.0776, 0.1278], ["K", "4e", 0.1234, 0.061, 0.696], ["K", "4e", 0.3197, 0.7463, 0.0764], ["Cd", "4e", 0.4278, 0.5861, 0.3689], ["B", "4e", 0.0095, 0.1839, 0.3415], ["B", "4e", 0.2599, 0.2182, -0.0159], ["B", "4e", 0.3617, 0.5708, 0.9844], ["B", "4e", 0.3822, 0.5631, 0.701], ["B", "4e", 0.388, 0.1526, 0.5494], ["O", "4e", 0.053, 0.2425, 0.8805], ["O", "4e", 0.1773, 0.6644, 0.2955], ["O", "4e", 0.166, 0.1348, 0.4446], ["O", "4e", 0.2798, 0.5451, 0.082], ["O", "4e", 0.2812, 0.5459, 0.7992], ["O", "4e", 0.3328, 0.5244, 0.5461], ["O", "4e", 0.2903, 0.1473, -0.0019], ["O", "4e", 0.4169, 0.2311, 0.563], ["O", "4e", 0.5148, 0.6225, 0.0518], ["O", "4e", 0.5167, 0.6205, 0.7614]], "relaxed_in": "r²SCAN+rVV10", "starting_structure": "a measured one from the Crystallography Open Database", "before_relaxation": {"space_group": "P2_1/c", "cell": {"a": 7.671, "b": 19.177, "c": 8.287, "beta": 120.98}, "sites": [["K", "4e", 0.1346, 0.0781, 0.1411], ["K", "4e", 0.1557, 0.0655, 0.7015], ["K", "4e", 0.2741, 0.7474, 0.0544], ["Cd", "4e", 0.3726, 0.5973, 0.3479], ["B", "4e", 0.0626, 0.1896, 0.3656], ["B", "4e", 0.309, 0.2165, 0.0004], ["B", "4e", 0.3367, 0.5742, 0.9767], ["B", "4e", 0.3502, 0.5694, 0.6865], ["B", "4e", 0.4313, 0.1584, 0.5632], ["O", "4e", 0.108, 0.2398, 0.8995], ["O", "4e", 0.1278, 0.6717, 0.2573], ["O", "4e", 0.213, 0.1415, 0.4584], ["O", "4e", 0.2631, 0.5475, 0.0768], ["O", "4e", 0.2666, 0.5473, 0.794], ["O", "4e", 0.2968, 0.5353, 0.5273], ["O", "4e", 0.3392, 0.1478, 0.0156], ["O", "4e", 0.4624, 0.2343, 0.5782], ["O", "4e", 0.4744, 0.6282, 0.0375], ["O", "4e", 0.4754, 0.6268, 0.7457]]}}, "measured": ["Measured at an unlisted temperature: a = 7.671 Å, b = 19.177 Å, c = 8.287 Å and β = 120.98° (Yu et al., Journal of Solid State Chemistry, 2011; COD 1563216). The relaxed volume is 4.6% smaller. In the measured cell, the relaxed fractional coordinates put the farthest atom 0.42 Å from its measured place."], "notes_on_the_results": {"notes": ["Relaxed K₃CdB₅O₁₀: space group P2_1/c, 76 atoms in the primitive cell, 13.12 Å³ per atom, 2.96 g/cm³", "Neighbours: K1 has 8 O at 2.58 to 3.26 Å [1 more O at 3.62 Å]. K2 has 7 O at 2.66 to 3.07 Å [1 more O at 3.57 Å]. K3 has 8 O (7 at 2.61 to 3.00 and 1 at 3.37 Å) [2 more O at 3.72 to 3.75 Å]. Cd has 5 O (4 at 2.14 to 2.25 and 1 at 2.58 Å) [CdO₅ trigonal bipyramid; 2 more O at 3.05 to 3.10 Å]. B1, B2, B3 and B4 have 3 O at 1.32 to 1.42 Å. B5 has 4 O (2 at 1.47 and 2 at 1.48 Å). O1 has 2 B at 1.41 Å (120° apart) and 2 K at 3.00 and 3.37 Å. O2 has 1 B at 1.32 Å, 1 Cd at 2.20 Å (B–O–Cd 143°) and 3 K (1 at 2.61, 1 at 2.91 and 1 at 2.97 Å). O3, O8, O9 and O10 have 2 B at 1.37 to 1.48 Å (124 to 126° apart) and 2 K at 2.63 to 2.90 Å. O4 and O7 have 1 B at 1.33 Å, 1 Cd at 2.14 to 2.19 Å (B–O–Cd 114 to 131°) and 2 K at 2.58 to 2.72 Å. O5 has 2 B at 1.41 and 1.42 Å (120° apart) and 3 K (1 at 2.69, 1 at 3.07 and 1 at 3.26 Å). O6 has 1 B at 1.35 Å, 2 Cd at 2.25 and 2.58 Å and 3 K (2 at 2.92 and 1 at 2.96 Å). The shortest K–B distance is 2.94 Å, K–Cd 3.37 Å, K–K 3.43 Å and Cd–Cd 3.71 Å.", "DFT ends in this structure from a learned potential's guess, which lay near the starting structure.", "Formation energy: −2.435 eV per atom, from bcc K (space group Im-3m), hcp Cd (space group P6_3/mmc), α-rhombohedral B (space group R-3m) and O₂ molecules.", "Magnetism: no moments survive from a start with parallel spins.", "Band gap (r²SCAN+rVV10): 4.48 eV, indirect, from a point near k = (0.4, 0, −0.37) to Γ. The least direct gap is 4.52 eV, at Γ. Here k is in the reciprocal axes of the conventional cell."]}, "run_times": {"this_calculation": ["The learned potential PET-MAD, first guess at the structure, which DFT may not use (76 atoms): 24 s on 4 vCPUs (Intel Xeon).", "r²SCAN+rVV10 single point, 2 runs (76 atoms): 19 s (10 k-points, spin-polarised) and 25 s (48 k-points) on 16 vCPUs (AMD EPYC).", "r²SCAN+rVV10 relaxation (76 atoms, 10 k-points, 9 steps): 35 s on 16 vCPUs (AMD EPYC).", "r²SCAN+rVV10 single point with band energies, 3 runs (76 atoms, 10 k-points): from 20 s (bands at 20 k-points) to 88 s (bands at 43 k-points) on 16 vCPUs, summing to 2.2 min.", "Together these used 57 vCPU-minutes."]}}